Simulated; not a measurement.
{"material": "amorphous SiO₂", "defect": "interstitial Au", "method": "These results are calculated by density functional theory, in the hybrid HSE06 unless a key names another functional. The film is modelled by 6 periodic cells, with no surface, which were chosen from 12 for a low energy, a wide gap and few dangling bonds. First the learned potential PET-MAD-S 1.6 quenched them from the melt at about 80 K/ps, with springs to keep hot anions from pairing. r²SCAN then aged each by keeping whichever of over 100 local disturbances lowered it, and r²SCAN+rVV10 relaxed it to zero stress. Plain r²SCAN then relaxed its atoms once more. Each site is a random hollow of a cell. The film only relaxes about the defect, and isn't melted or annealed with it, so an impurity that was there during growth may be bonded otherwise. The search can move the defect by a bond or more, and to another place at each charge. Our plane-wave PAW DFT code relaxed each charge at fixed volume and spin, first in r²SCAN (500 eV) from distorted starts and from the neighbouring charges' structures, and then in HSE06 (450 eV) from the best of those, at the k-point (¼, ¼, ¼), with Γ too for the band edges. Spin–orbit coupling and zero-point motion are left out. Charged cells have Kumagai and Oba's correction, and vertical levels that of Gake et al., both in our own code, with the film's dielectric constants from perturbation theory in r²SCAN, at Γ in one to three of its cells.", "known_error": "In our tests, mostly on vacancies, H and main-group guests in oxides and nitrides, a site's thermodynamic level in HSE06 moved by 0.05 eV in VASP at the same structures (root mean square), by 0.2 in a cell four times as large, and by 0.2 with 60% more starts, which moved a mean of six sites by 0.1. Most hardly moved, and a few by 1 eV or more. Those starts moved HSE06's vertical levels by 0.4 eV, and formation energies in both HSE06 and r²SCAN by 0.2, apart from two sites in Si₃N₄. Where we compared them, HSE06's gaps of such cells lay from about 1.5 eV under measured ones (SiO₂ and AlN) to about 1 over (Nb₂O₅), so whether a level near an edge is in a real film's gap isn't settled.", "check_against_measurements": "In HSE06, eleven vertical levels in amorphous oxides were 0.9 eV from measured absorption, photoemission and detrapping energies (root mean square), which misses our bar of 0.6, though an absorption also has the attraction that these leave out. The error in a change was 1.2 eV, against 2.1 for predicting none. HSE06's thermodynamic levels in two silicate glasses failed against redox potentials in melts: under 80% of pairs were in order, and changes were worse than predicting none. A melt compensates each charge and these cells don't, and the errors follow the defect's charge, by about 1 eV for each unit.", "warnings": ["Some of these results are doubtful; see the notes after them."], "definitions": "A level is the Fermi level at which two relaxed charges are equal in energy, whatever barrier lies between them. A vertical level keeps the atoms of its first charge, and has no attraction between electron and hole. Each method's edges are its own highest filled and lowest empty levels of the same cell with nothing added. They can be tail states, and they and the film's own traps can lie on the miscoordinated atoms that a fast quench leaves. U is the level at which a charge gains an electron less that at which it loses one. It is given only at sites where every carrier is on or beside the defect, and the spin on the Au changes in both steps with no bond between anions made or broken, so its mean needn't be the difference of the mean levels. A carrier counts as spread if under about half of it lies in a sphere of 15 atoms' volume. So small a cell can't hold a shallow, hydrogen-like state. A state with no unpaired electron is spin-restricted. Each method has its own state of each charge, which is the lowest that it found, except that one with a spread carrier has to be 0.7 eV lower to count, and one with a carrier trapped elsewhere 0.5 eV. Charges that weren't tried can be lower, as the film itself can trap further carriers. A bond is any contact within 0.45 Å of the covalent radii's sum that no third atom bridges at over 80°. Formation energies have the Fermi level at the method's own valence edge, and exchange atoms with fcc Au. They leave out what the glass itself gained, where undoing the defect shows a gain. If the Au held all the change, its formal valence would be the charge. An atom's spin or share is that in its Voronoi cell.", "charges_tried": ["+2", "+1", "0", "−1"], "charges_left_out_as_too_large_for_the_cell": ["+3"], "site": "5 of 6", "place_angstrom": [3.95, 10.98, 3.34], "the_host_cells_atoms_by_number_of_bonds_in_r2scan": {"O": {"2": 72}, "Si": {"4": 36}}, "structure_before_relaxing_made_from_the_r2scan_host": {"lattice_angstrom": [[11.877, -0.06, -0.297], [-0.068, 11.385, -0.465], [-0.317, -0.476, 11.243]], "positions_angstrom": {"O1": [5.76, 6.25, 10.24], "O2": [6.48, -0.36, 7.38], "O3": [9.84, 4.15, 0.96], "O4": [4.8, 6.81, 7.69], "O5": [5.25, 3.54, -0.12], "O6": [11.4, 9.49, 7.95], "O7": [1.22, 1.02, 10.57], "O8": [0.94, 4.47, 8.99], "O9": [3.06, 2.71, 9.34], "O10": [4.76, 6.53, 3.7], "O11": [6.75, 5.13, 1.15], "O12": [8.39, 1.08, 6.36], "O13": [3.46, 5.29, 9.33], "O14": [11.2, 0.19, 5.59], "O15": [4.84, 10.05, 8.8], "O16": [8.43, 9.53, -0.23], "O17": [0.31, 7.93, 6.27], "O18": [10.52, 5.15, 7.31], "O19": [1.69, 4.62, 3.09], "O20": [1.73, 10.85, 5.32], "O21": [11.64, 9.66, 3.37], "O22": [7.74, 4.56, 10.16], "O23": [7.79, 10.16, 4.8], "O24": [3.38, 1.71, 6.04], "O25": [1.14, 8.69, 1.66], "O26": [3.09, -0.08, 7.99], "O27": [7.16, 10.96, 9.42], "O28": [11.54, 10.78, 1.01], "O29": [11.13, 3.67, 3.34], "O30": [5.88, 9.14, 3.41], "O31": [1.48, 3.14, 5.09], "O32": [8.21, 7.13, 0.59], "O33": [2.55, 6.49, 1.58], "O34": [5.38, 1.32, 9.15], "O35": [4.0, 4.14, 4.92], "O36": [0.9, 0.68, 3.74], "O37": [10.39, 8.42, 1.27], "O38": [9.08, 2.22, 2.79], "O39": [0.43, 2.06, 1.6], "O40": [10.5, 5.2, 9.89], "O41": [5.85, 4.47, 8.34], "O42": [8.43, 3.48, 5.41], "O43": [0.14, 6.98, 8.76], "O44": [8.76, 6.06, 5.4], "O45": [2.18, 11.55, 1.0], "O46": [9.72, 10.61, 9.69], "O47": [0.37, 5.49, 5.24], "O48": [2.37, 10.06, 9.78], "O49": [11.27, 2.87, 10.47], "O50": [2.61, 6.65, 6.09], "O51": [4.87, 4.12, 2.52], "O52": [2.78, 4.05, 7.15], "O53": [8.74, 4.79, 3.16], "O54": [9.83, 7.63, 7.18], "O55": [2.08, 3.88, 0.6], "O56": [8.58, 0.67, 0.89], "O57": [3.46, 8.61, 2.96], "O58": [8.94, 10.24, 7.17], "O59": [8.21, 9.15, 2.38], "O60": [2.93, 8.65, 7.65], "O61": [7.23, 0.16, 3.11], "O62": [4.5, 8.36, 5.51], "O63": [6.49, 4.88, 4.53], "O64": [12.04, 5.45, 0.88], "O65": [10.86, 0.6, 8.24], "O66": [10.53, 2.55, 6.63], "O67": [8.22, 3.13, 7.99], "O68": [8.02, 5.79, 7.86], "O69": [1.38, 7.4, 3.87], "O70": [1.12, 1.52, 7.31], "O71": [4.06, 1.26, -0.15], "O72": [6.72, 2.42, 1.75], "Si73": [2.38, 0.64, 6.76], "Si74": [1.17, 6.89, 5.38], "Si75": [8.08, 4.83, 4.62], "Si76": [5.0, 4.93, 3.92], "Si77": [8.91, 2.57, 6.63], "Si78": [0.38, 11.02, 4.43], "Si79": [1.68, 5.13, 1.58], "Si80": [2.34, -0.01, 11.17], "Si81": [4.96, 5.73, 8.9], "Si82": [11.41, 1.22, 6.86], "Si83": [0.97, 2.71, 0.21], "Si84": [2.16, 7.78, 2.51], "Si85": [0.64, 4.23, 4.26], "Si86": [2.52, 4.12, 8.73], "Si87": [3.27, 9.99, 8.44], "Si88": [7.87, 1.35, 2.16], "Si89": [11.62, 9.34, 1.76], "Si90": [11.41, 7.98, 7.39], "Si91": [5.91, 3.77, 1.33], "Si92": [10.19, 10.55, 8.15], "Si93": [8.62, 11.03, -0.79], "Si94": [7.47, 4.44, 8.57], "Si95": [5.99, -0.18, 8.91], "Si96": [4.7, 8.15, 3.91], "Si97": [9.28, 6.15, 6.92], "Si98": [3.75, 7.59, 6.74], "Si99": [-0.37, 5.43, 8.9], "Si100": [9.73, 3.69, 2.53], "Si101": [0.83, 0.6, 2.14], "Si102": [4.27, 1.99, 10.14], "Si103": [7.25, 6.03, -0.09], "Si104": [7.87, 10.96, 6.2], "Si105": [8.8, 8.56, 1.0], "Si106": [10.65, 4.21, 11.17], "Si107": [7.23, 10.04, 3.3], "Si108": [2.95, 3.27, 5.77], "Au109": [3.95, 10.98, 3.34]}}, "gap_in_hse06_ev": 7.45, "gap_in_r2scan_ev": 6.3, "levels": [{"charges": "+2/+1", "above_valence_edge_in_hse06_ev": -0.32, "below_conduction_edge_in_hse06_ev": 7.77, "above_valence_edge_in_r2scan_ev": -0.87, "notes_on_hse06": ["Here it lies below the valence edge, so charge +2 is at best metastable."]}, {"charges": "+1/0", "above_valence_edge_in_hse06_ev": 3.88, "below_conduction_edge_in_hse06_ev": 3.57, "above_valence_edge_in_r2scan_ev": 3.02}, {"charges": "0/−1", "above_valence_edge_in_hse06_ev": 4.87, "below_conduction_edge_in_hse06_ev": 2.58, "above_valence_edge_in_r2scan_ev": 3.8}], "vertical_levels": [{"from_charge": "+2", "to_charge": "+1", "above_valence_edge_in_hse06_ev": 1.17, "below_conduction_edge_in_hse06_ev": 6.28}, {"from_charge": "+1", "to_charge": "+2", "above_valence_edge_in_hse06_ev": -0.99, "below_conduction_edge_in_hse06_ev": 8.44, "notes_on_hse06": ["Here it lies within the valence band."]}, {"from_charge": "+1", "to_charge": "0", "above_valence_edge_in_hse06_ev": 6.32, "below_conduction_edge_in_hse06_ev": 1.13}, {"from_charge": "0", "to_charge": "+1", "above_valence_edge_in_hse06_ev": 2.04, "below_conduction_edge_in_hse06_ev": 5.41}, {"from_charge": "0", "to_charge": "−1", "above_valence_edge_in_hse06_ev": 6.21, "below_conduction_edge_in_hse06_ev": 1.24}, {"from_charge": "−1", "to_charge": "0", "above_valence_edge_in_hse06_ev": 3.23, "below_conduction_edge_in_hse06_ev": 4.21}], "u_by_charge_in_hse06_ev": {"+1": 4.2, "0": 0.99}, "states_in_hse06": [{"charge": "+2", "unpaired_electrons": 1, "carriers": "on or beside the defect", "formation_energy_in_r2scan_ev": 0.89, "correction_included_in_hse06_ev": 2.26, "bonds_of_the_added_Au": "O at 2.10, O at 2.10, O at 2.40, O at 2.46 Å", "atoms_with_most_spin": [{"atom": "Au109", "spin": 0.61}, {"atom": "O4", "spin": 0.14, "from_the_added_atom_angstrom": 2.4, "bonds": "Si at 1.66, Si at 1.70, Au at 2.40 Å"}], "other_minima": [{"uncorrected_energy_over_this_in_hse06_ev": 0.06, "unpaired_electrons": 1}], "unpaired_electrons_tried_in_either_method": [1], "starts": {"HSE06": 2, "r²SCAN": 24}, "largest_force_ev_per_angstrom": 0.016, "relaxed_positions_of_atoms_that_moved_over_0.15_angstrom": {"O4": [4.85, 6.93, 7.81], "O7": [1.33, 1.02, 10.69], "O16": [8.05, 9.53, -0.4], "O27": [7.16, 11.18, 9.39], "O28": [11.69, 10.88, 0.99], "O37": [10.28, 8.73, 1.06], "O39": [0.64, 2.12, 1.74], "O45": [2.36, 11.57, 1.1], "O48": [2.51, 10.09, 9.86], "O59": [8.06, 9.19, 2.25], "Si80": [2.46, 0.02, 11.27], "Si95": [6.04, 0.0, 8.81], "Si101": [0.99, 0.63, 2.23], "Si105": [8.69, 8.65, 0.89], "Au109": [6.11, 8.79, -1.71]}}, {"charge": "+1", "unpaired_electrons": 0, "carriers": "on or beside the defect", "lowest_of_the_charges_tried_at_fermi_levels": "below 3.88 eV", "formation_energy_in_r2scan_ev": 0.01, "correction_included_in_hse06_ev": 0.7, "bonds_of_the_added_Au": "O at 2.09, O at 2.10 Å", "unpaired_electrons_tried_in_either_method": [0, 2], "starts": {"HSE06": 2, "r²SCAN": 17}, "largest_force_ev_per_angstrom": 0.01, "relaxed_positions_of_atoms_that_moved_over_0.15_angstrom": {"O4": [4.82, 6.68, 7.55], "Au109": [5.79, 8.82, -1.4]}}, {"charge": "0", "unpaired_electrons": 1, "carriers": "on or beside the defect", "lowest_of_the_charges_tried_at_fermi_levels": "above 3.88 eV and below 4.87 eV", "formation_energy_in_r2scan_ev": 3.03, "bonds_of_the_added_Au": "none", "atoms_with_most_spin": [{"atom": "Au109", "spin": 0.75}], "unpaired_electrons_tried_in_either_method": [1], "starts": {"HSE06": 1, "r²SCAN": 29}, "largest_force_ev_per_angstrom": 0.017, "relaxed_positions_of_atoms_that_moved_over_0.15_angstrom": {"Au109": [5.12, 9.37, 0.39]}}, {"charge": "−1", "unpaired_electrons": 0, "carriers": "on or beside the defect", "lowest_of_the_charges_tried_at_fermi_levels": "above 4.87 eV", "formation_energy_in_r2scan_ev": 6.84, "correction_included_in_hse06_ev": 0.16, "bonds_of_the_added_Au": "Si at 2.35 Å", "unpaired_electrons_tried_in_either_method": [0], "starts": {"HSE06": 1, "r²SCAN": 28}, "largest_force_ev_per_angstrom": 0.019, "relaxed_positions_of_atoms_that_moved_over_0.15_angstrom": {"O3": [9.87, 4.36, 0.93], "O10": [4.52, 6.35, 3.81], "O23": [7.51, 10.17, 4.75], "O29": [11.2, 3.86, 3.27], "O30": [6.12, 8.56, 3.48], "O35": [4.07, 3.93, 4.94], "O38": [9.34, 2.31, 2.62], "O58": [8.85, 10.21, 7.06], "O59": [8.08, 9.28, 2.26], "O61": [7.76, 0.3, 3.25], "O72": [6.93, 2.47, 1.74], "Si88": [8.1, 1.38, 2.15], "Si92": [10.09, 10.54, 8.03], "Si96": [4.74, 7.97, 3.94], "Si100": [9.8, 3.82, 2.47], "Si104": [7.73, 10.93, 6.11], "Si107": [6.96, 10.11, 3.18], "Au109": [4.95, 11.07, 2.43]}}], "notes_on_the_results": {"warnings": ["HSE06 often shares a hole between two O in silica, as at five of our six sites of Al there, where spin resonance finds it on one."]}}